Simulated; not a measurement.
{"formula": "Pd2V2O7", "space_group": "C2/c", "property": "band gap under pressure", "method": {"name": "r²SCAN, from cells of slightly less and more volume with the shape and atoms relaxed, at 0 K", "program": "dft", "known_error": "In our tests of r²SCAN on nine mostly stiff crystals without moments, the gap's dE/d ln V was on average 1.0 eV from the measured one and its dE/dP 7 meV per GPa, though a soft crystal's error per GPa can be many times that."}, "notes": ["The remaining notes are on the crystal's structure and ground state.", "In our tests on compounds of Rh, Ir, Pd, Pt or Au with oxygen or a halogen, the gap in r²SCAN was typically 30 to 50% narrower than HSE06's, which may itself be too wide."], "caution": "Some of these results are doubtful; see the notes after them.", "structure": {"cell": {"a": 8.408, "b": 8.112, "c": 10.348, "beta": 97.89}, "sites": [["Pd", "8f", 0.2102, 0.0666, 0.4925], ["V", "8f", 0.1924, 0.2718, 0.7811], ["O", "4e", 0, 0.6335, 0.25], ["O", "8f", 0.1693, 0.0888, 0.8487], ["O", "8f", 0.1855, 0.1063, 0.1206], ["O", "8f", 0.2362, 0.2572, 0.3712]], "relaxed_in": "r²SCAN", "starting_structure": "a calculated one from the Alexandria database"}, "values": {"gap_slope_with_pressure_meV_per_GPa": -40.9, "gap_slope_with_log_volume_eV": 0.52, "least_direct_gap_slope_with_log_volume_eV": -0.8, "hydrostatic_bulk_modulus_GPa": 12.8}, "ground_state": {"method": "r²SCAN", "program": "dft", "energy_above_hull_meV_per_atom": 51, "band_gap_eV": 1.23, "magnetic_order": "none"}, "notes_on_the_results": {"notes": ["With 2% less and more volume (steps of 0.02 in ln V), and the shape and atoms relaxed, the pressure changes by +0.30 and −0.22 GPa, which is a bulk modulus of 12.8 GPa. Each 1% of volume changes a by 0.73%, b by 0.25% and c by −0.04%, and the angles too.", "The r²SCAN gap changes by −11 meV when squeezed and by +9 meV when stretched, so dE/d ln V is 0.52 eV and dE/dP is −40.9 meV per GPa.", "The least direct gap changes by +16 meV when squeezed and by −16 meV when stretched, so its dE/d ln V is −0.80 eV and its dE/dP is 62.4 meV per GPa.", "Its elastic constants didn't settle whether the structure is mechanically stable, and these results are for it with its symmetry kept.", "A slope of under 1 eV in the volume is within the method's error, so even its sign is unsure."]}, "run_times": {"this_property": ["r²SCAN relaxation in a fixed cell, 9 runs (22 atoms, 120 k-points): from 14 s (2 steps) to 34 s (4 steps) on 16 vCPUs, summing to 4.1 min.", "r²SCAN single point with band energies, 3 runs (22 atoms, 30 k-points, bands at 38 k-points): 7 to 9 s each on 16 vCPUs (AMD EPYC), summing to 24 s.", "Together these used 71 vCPU-minutes."]}}